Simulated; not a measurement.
{"property": "XPS core-level shifts at a defect", "host": "Hf₀.₅Zr₀.₅O₂ in hafnia's polar orthorhombic form, with Hf and Zr in alternate (001) planes", "formula": "HfZrO4", "space_group": "Pc", "defect": "Al on a site of Hf next to Ta on a site of Hf", "symbol": "Al_Hf–Ta_Hf(0)", "charge": 0, "series": ["Core-level shifts of Ta in Hf₀.₅Zr₀.₅O₂ in hafnia's polar orthorhombic form, with Hf and Zr in alternate (001) planes", "Core-level shifts of Al in Hf₀.₅Zr₀.₅O₂ in hafnia's polar orthorhombic form, with Hf and Zr in alternate (001) planes", "Core-level shifts of the host's atoms around a guest on a site of Hf next to Ta on a site of Hf in Hf₀.₅Zr₀.₅O₂ in hafnia's polar orthorhombic form, with Hf and Zr in alternate (001) planes"], "method": "Every value is calculated by DFT, and not measured, in the plane-wave PAW program VASP 6.6.1. The cell has 144 sites, on a lattice from r²SCAN in our DFT code, with one mean-value k-point, a cutoff of 410 eV and the PAW files Al_GW, Hf_sv_GW, O, Ta_pv and Zr_sv. The start is the lowest state of this charge in an earlier search of many sites, shapes and spins, in r²SCAN and HSE06. Its relaxation is in the meta-GGA r²SCAN, as a closed shell. That state's bonds, charges and core levels are used to choose at most three atoms, within 5.5 Å of the defect. On that structure, r²SCAN, the screened hybrid HSE06 and the GGA PBEsol give each one's binding energy as the difference of two total energies (ΔSCF), without and with a whole core hole. Its electron leaves the cell, the valence electrons relax, and the atoms and the other core electrons are held. The hole has no spin, and there is no spin–orbit coupling. Such an energy holds a constant of the PAW file, so only its shift is given, from a reference in the same supercell. Our own code aligns each cell with the perfect one by its far atoms' core levels, and takes out the potential of a charged defect's images, as Kumagai and Oba's point charges (Phys. Rev. B 89, 195205) in the crystal's calculated static permittivity. Bader charges are from critic2, with the smooth valence density summed in the whole density's basins, so they can differ from all-electron ones. The warm-ups start from neutral atoms' density, which in a charged cell draws a harmless warning from VASP's mixer (BRMIX).", "definitions": "A positive shift is to a higher binding energy. It's that between two peaks of one sample, with one Fermi level, in the limit of few defects. A defect that moves the Fermi level also moves all the peaks together, which isn't counted. A charged defect's own potential is counted, with no screening by free carriers or by a nearby defect of the other sign. The initial-state part is from the Kohn–Sham core level in the ground state, and the screening part is the rest, which is negative where the electrons screen the hole better than at the reference. The final state is the one that an SCF with a closed shell reached, and there are no satellites, widths or intensities. Few atoms lie beside a dilute defect, so a shift doesn't show that its peak could be seen. A small v is a vacancy.", "lab_check": "This method missed its lab check, whose mark was a mean miss of 25%. On 36 shifts of a host's atom with one or two known bonds changed, r²SCAN's mean miss was 0.63 eV, or 56% of the measured shifts' mean size (59% in HSE06 and 52% in PBEsol). Of the 34 that were measured at 0.3 eV or more, it gave 33 the right sign and 1 almost no shift, but it gave the smaller shift of Si–H in silicon the wrong sign. All are lines of O, C, Si, Ge or As, so no metal's line was checked, and none was measured at a lone defect in a bulk crystal. They are of the same bond at a surface, at an interface or in a film, where its strain, screening and charge differ. Our shift was too large in 13 of the 14 where our defect was charged (mostly O–H), and too small in 15 of the 22 where it was neutral. On 6 shifts between two forms of a guest, mostly in heavily doped or implanted samples, r²SCAN's mean miss was 2.55 eV (89%), with every sign right. Most of that miss is from two shifts in SiO₂ between forms of opposite charge, which it made about 2.5 times too large.", "known_error": "In our tests in r²SCAN, a cell about twice as large moved 35 shifts at 16 charged defects by a mean 0.02 eV (1.5% of their mean size) and at most 0.08, and 12 shifts at 6 neutral ones by a mean 0.04 eV (6%) and at most 0.15, at a deep defect in silicon. A cutoff of 600 eV with harder PAW files for the light elements moved 20 shifts by a mean 0.01 eV (0.7%). Like atoms' core levels in the perfect cells differ by up to 0.04 eV, and mostly by under 0.01, so a shift of under 0.1 eV means little. Searching 61 defects again, with three times the random moves, found a lower state at 7 of their 183 stable charges (4%).", "notes": ["In our test on one pair of gas molecules, the frozen core of this PAW file for Ta made the Ta 4f shift 16% larger than all-electron ΔSCF's in PySCF.", "In our tests on a few gas molecules, the frozen core of this PAW file for Al put two Al 2p shifts a mean 0.15 eV (12%) off all-electron ΔSCF's in PySCF."], "lines": [{"line": "Ta 4f", "atom": "Ta1", "which": "the defect's own Ta", "neighbours_in_r²SCAN": "7 O at 1.93 to 2.25 Å", "Bader_charge_in_r²SCAN_e": 2.94, "against": "the line of Ta_Hf(+1) in the same crystal", "shift_eV": {"r²SCAN": -0.35, "HSE06": -0.38, "PBEsol": -0.33}, "agreement_between_methods": "The three methods agree on the sign. They span 0.05 eV, or 14% of their mean size.", "parts_in_r²SCAN_eV": {"initial_state": -0.38, "screening": 0.03}, "alignment_and_images_included_in_r²SCAN_eV": -0.22, "reference_sites_in_r²SCAN": [{"neighbours": "7 O at 1.93 to 2.21 Å", "Bader_charge_e": 2.94}]}, {"line": "Al 2p", "atom": "Al2", "which": "the defect's own Al", "neighbours_in_r²SCAN": "6 O at 1.89 to 2.14 Å", "Bader_charge_in_r²SCAN_e": 2.52, "against": "the line of Al_Hf(-1) in the same crystal", "shift_eV": {"r²SCAN": 0.04, "HSE06": 0.04, "PBEsol": 0.04}, "agreement_between_methods": "The three methods agree that it's within 0.1 eV of zero. They span 0.00 eV.", "parts_in_r²SCAN_eV": {"initial_state": 0.03, "screening": 0.01}, "alignment_and_images_included_in_r²SCAN_eV": 0.08, "reference_sites_in_r²SCAN": [{"neighbours": "6 O at 1.89 to 2.12 Å", "Bader_charge_e": 2.52}]}, {"line": "O 1s", "atom": "O10", "which": "the O whose bonds the defect changes most, or one of several such, which is on or near a site of its own, 2.0 Å from the nearest part of the defect", "neighbours_in_r²SCAN": "1 Al at 2.04 Å, 2 Zr at 2.16 to 2.40 Å and 1 Ta at 2.23 Å", "Bader_charge_in_r²SCAN_e": -1.39, "against": "the line of O on the same kind of site in the perfect crystal", "shift_eV": {"r²SCAN": -0.23, "HSE06": -0.25, "PBEsol": -0.22}, "shift_from_the_mean_line_of_all_its_sites_eV": {"r²SCAN": -0.01, "HSE06": -0.02, "PBEsol": 0.0}, "agreement_between_methods": "The three methods agree on the sign. They span 0.03 eV, or 13% of their mean size.", "parts_in_r²SCAN_eV": {"initial_state": -0.1, "screening": -0.13}, "alignment_and_images_included_in_r²SCAN_eV": -0.14, "reference_sites_in_r²SCAN": [{"is_this_atom's": true, "share": 0.25, "neighbours": "2 Hf at 2.12 to 2.24 Å and 2 Zr at 2.15 to 2.26 Å", "Bader_charge_e": -1.34, "shift_from_the_mean_eV": 0.21}, {"share": 0.25, "neighbours": "2 Hf at 2.13 to 2.25 Å and 2 Zr at 2.13 to 2.26 Å", "Bader_charge_e": -1.34, "shift_from_the_mean_eV": 0.23}, {"share": 0.25, "neighbours": "2 Hf at 2.04 to 2.13 Å and 1 Zr at 2.17 Å", "Bader_charge_e": -1.32, "shift_from_the_mean_eV": -0.22}, {"share": 0.25, "neighbours": "2 Zr at 2.04 to 2.16 Å and 1 Hf at 2.13 Å", "Bader_charge_e": -1.32, "shift_from_the_mean_eV": -0.22}]}], "structure_in_r²SCAN": {"shape": "One Ta lies on a 7-fold site of Hf, with 7 O at 1.93 to 2.25 Å. One Al lies on a 7-fold site of Hf, with 6 O at 1.89 to 2.14 Å. Those two atoms are 3.75 Å apart.", "largest_force_eV_per_Å": 0.02, "triplet_above_the_closed_shell_at_this_structure_and_k_point_eV": 4.5, "nearest_and_most_shifted_atoms": {"columns": "atom, x, y and z (Å from the defect's middle), Bader charge (e), and initial-state shift (eV; Al 2p, O 1s, Ta 4f and Zr 3d) from its own site in the perfect crystal, or for one of the defect's own atoms from its reference", "rows": ["Ta1 -1.408 -1.234 -0.079 +2.94 -0.38", "Al2 1.408 1.235 0.080 +2.52 +0.03", "O3 1.753 2.102 1.722 -1.41 -0.20", "O4 0.354 2.602 -0.748 -1.43 -0.20", "O5 -0.605 -0.136 -1.446 -1.23 -0.04", "O6 -2.281 -2.829 -0.743 -1.27 +0.52", "O7 2.935 2.146 -0.730 -1.39 -0.21", "O8 2.095 -0.095 -1.244 -1.42 -0.33", "O9 -2.697 -0.284 1.171 -1.31 +0.30", "O10 -0.057 0.161 1.007 -1.39 -0.10", "O11 -0.891 -2.180 1.677 -1.30 +0.27", "O12 0.287 -2.271 -0.719 -1.29 +0.14", "O13 2.519 -0.202 1.204 -1.37 -0.15", "O14 -3.061 -0.276 -1.267 -1.31 -0.02", "Zr15 3.550 1.119 2.487 +2.67 -0.08", "O16 -0.884 2.826 1.787 -1.31 +0.04", "Zr17 -1.721 -3.920 2.490 +2.68 +0.15"]}, "references": {"Al_Hf(-1)": "One Al lies on a 7-fold site of Hf, with 6 O at 1.89 to 2.12 Å.", "Ta_Hf(+1)": "One Ta lies on a 7-fold site of Hf, with 7 O at 1.93 to 2.21 Å."}, "primitive_cell_Å": ["0.0000 5.0511 0.0000", "-0.0077 0.0000 5.0781", "5.2654 0.0000 -0.0080"], "supercell_matrix": [[-2, 1, -1], [1, -2, -1], [-1, -2, 1]], "nearest_image_Å": 12.5}, "run_times": ["r²SCAN relaxation in VASP, with core levels and a triplet's single point, 3 runs (144 atoms): 996 to 1,592 s each on 16 vCPUs (AMD EPYC, Intel Xeon).", "r²SCAN relaxation of the perfect cell in VASP, with core levels (144 atoms): 748 s on 16 vCPUs (AMD EPYC).", "r²SCAN single point in VASP, and its Bader charges in critic2, 4 runs (144 atoms): 243 to 379 s each on 16 vCPUs (AMD EPYC, Intel Xeon).", "r²SCAN single points without a core hole and with each, in VASP, from a semilocal warm-up, 4 runs (144 atoms): 366 to 1,071 s each on 16 vCPUs (AMD EPYC).", "HSE06 single point without a core hole, in VASP, from a semilocal warm-up, 4 runs (144 atoms): 1,276 to 1,790 s each on 16 vCPUs (AMD EPYC, Intel Xeon).", "HSE06 single point with a core hole, in VASP, from a semilocal warm-up, 9 runs (144 atoms): 953 to 1,852 s each on 16 vCPUs (AMD EPYC, Intel Xeon).", "PBEsol single points without a core hole and with each, in VASP, from a semilocal warm-up, 4 runs (144 atoms): 247 to 486 s each on 16 vCPUs (AMD EPYC, Intel Xeon).", "PBEsol single point without a core hole, in VASP, from a semilocal warm-up (144 atoms): 122 s on 16 vCPUs (AMD EPYC)."]}